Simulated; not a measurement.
{"formula": "LaAlSn", "space_group": "I4_1md", "property": "vacancy", "of": {"defect": "La vacancy", "charge": 0}, "method": {"name": "r²SCAN supercell, relaxed in a fixed cell", "program": "dft", "known_error": "In 25 pure metals the vacancy's energy was 0.3 eV from the measured one on average and up to 1.1 eV off; no alloy or metallic compound was checked, and of magnetic compounds only two oxides, whose O vacancies were 0.3 and 0.9 eV too high."}, "notes": ["It is in a supercell of 54 atoms that repeats every 12.4 Å.", "Its cell was run without spin, so no moment was looked for.", "In the compound the chemical potential of La is at most its element's, and wherever it is lower, the vacancy costs less by as much.", "The values leave out spin–orbit coupling."], "caution": "Some of these results are doubtful; see the notes after them.", "values": {"formation_energy_with_its_atom_put_in_its_element_eV": 3.11, "the_same_with_no_atom_moved_eV": 3.78, "element_as": "double hcp La (space group P6_3/mmc)", "change_of_net_moment_muB": null}, "structure": {"cell": {"a": 4.543, "c": 15.708}, "sites": [["La", "4a", 0, 0, 0], ["Al", "4a", 0, 0, 0.4163], ["Sn", "4a", 0, 0, 0.5823]], "relaxed_in": "r²SCAN", "starting_structure": "a calculated one from the Alexandria database"}, "ground_state": {"method": "r²SCAN", "program": "dft", "energy_above_hull_meV_per_atom": 0, "magnetic_order": "none"}, "notes_on_the_results": {"notes": ["The energy with no atom moved is rough, since it adds the gain by relaxing as found on the relaxation's coarser k-points.", "Relaxing moves the nearest atoms: 6 Al by 0.59 Å inwards on average; 6 Sn by 0.05 Å outwards on average. The distances that shorten by 0.4 Å or more, to under 3.6 Å, are 3 Al–Al from 4.54 to 3.02 Å.", "The final run's finer k-points raised the vacancy's energy by 0.19 eV, which is included. One La lies 7.9 Å away, about as far as the supercell reaches, yet its bond to one Sn, which is 5.7 Å from the defect, goes from 3.46 to 3.59 Å. So the distortion may be that of the defect and its copies together, and a lone one's may differ. A learned potential (PET-OMat) gave DFT its first guess. It finds the crystal itself ready to distort, which may be its own error, so it didn't look for other minima, and one may be lower. From the undistorted crystal, DFT reached the same energy.", "The remaining notes are on the crystal's structure and ground state.", "The ground state's bands, in r²SCAN, touch or overlap only slightly, and that functional can close a real gap."]}, "run_times": {"this_property": ["The learned potential PET-OMat, relaxations of a supercell with a vacancy (53 atoms, 1 defect position): 38 s on 16 vCPUs (Intel Xeon).", "r²SCAN relaxation in a fixed cell, 3 runs (16 k-points): from 27 s (54 atoms, 4 steps) to 93 s (53 atoms, 9 steps) on 16 vCPUs, summing to 3.5 min.", "r²SCAN single point, 2 runs (6 atoms): 4 s (144 k-points) and 36 s (1,125 k-points) on 4 vCPUs.", "r²SCAN single point, 2 runs (53 atoms): 26 s (16 k-points) and 99 s (5×5×5 k-mesh) on 16 vCPUs (AMD EPYC).", "Together these used 1.7 vCPU-hours.", "Its runs, timed or not, include those on the perfect crystal, but not any shared ones behind its element's energy."]}}